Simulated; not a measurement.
{"formula": "Tl2CeNpO6", "space_group": "Fm-3m", "property": "effective masses", "method": {"name": "r²SCAN without spin–orbit coupling or phonons, as the bare bands' conductivity masses, averaged over each edge's carriers at 300 K", "program": "The DFT code and BoltzTraP2 26.3.1"}, "notes": ["The distance to the next band is the least at one k-point, among the states within 0.1 eV of the edge.", "The masses are averaged over magnetic domains.", "The moments are held in their order, which a real crystal may have lost at 300 K. Another order, even of nearly the same energy, can halve or double a heavy mass.", "Values are capped at 50 mₑ. A heavier mass is only rough, and the interpolation's noise can make it far too light.", "In reality an actinide's 5f bands are much changed by spin–orbit coupling and by correlation, which are left out, so the figures for any edge that is made of them are only a rough guide.", "The remaining notes are on the crystal's structure and ground state.", "A partly filled 5f shell has several states in r²SCAN, and a calculation can end in one that is up to 0.1 eV per atom above the lowest, with another gap and another ranking of the magnetic orders.", "The ground state's moments on neptunium are the spins alone, without the orbital moments that spin–orbit coupling brings. The real moments on neptunium, and their order, may be quite different, or they may vanish.", "r²SCAN puts the filled 5f levels of neptunium too high and the empty ones too low, so the real gap may be much wider than r²SCAN's, as it was by 1.5 to 2 eV in our tests of three dioxides.", "With spin–orbit coupling a gap in r²SCAN is usually too narrow, so it needn't be nearer the real one than the gap without.", "r²SCAN can choose the wrong magnetic order, or give one to a crystal that really has none."], "caution": "Some of these results are doubtful; see the notes after them.", "structure": {"cell": {"a": 8.665}, "sites": [["Tl", "8c", 0.25, 0.25, 0.25], ["Ce", "4a", 0, 0, 0], ["Np", "4b", 0.5, 0.5, 0.5], ["O", "24e", 0.2608, 0, 0]], "relaxed_in": "r²SCAN", "starting_structure": "a calculated one from the Alexandria database"}, "values": {"electron_mass_mₑ": "over 50", "electron_density_of_states_mass_mₑ": 38, "effective_density_of_conduction_states_at_300_K_per_cm3": 5.9e+21, "distance_to_the_next_conduction_band_of_its_spin_eV": 0.0, "hole_mass_mₑ": 10, "hole_density_of_states_mass_mₑ": 13, "effective_density_of_valence_states_at_300_K_per_cm3": 1.2e+21, "distance_to_the_next_valence_band_of_its_spin_eV": 0.0}, "ground_state": {"method": "r²SCAN", "program": "dft", "energy_above_hull_meV_per_atom": 56, "magnetic_order": "antiferromagnetic"}, "notes_on_the_results": {"notes": ["Electrons: 59 mₑ in all directions. Their density-of-states mass, with all bands and valleys, is 38.1 mₑ. At the edge's own wavevector, the next band of its spin lies 0.01 eV higher. Among the states within 0.1 eV of the edge, that vertical distance falls to zero.", "The gap of these bands, 1.49 eV, is well under HSE06's, 2.53, so their edges may be other states than the real ones, or have other shapes.", "The conduction band may be cerium's 4f, which r²SCAN misplaces.", "The magnetic cell is twice as large as the crystal's primitive cell. That folds the bands, so the next band can be the same one, brought from another wavevector.", "A check of the slopes at some points suggests that the interpolation makes the holes about 8% too light."], "on_the_method": {"known_error": "We have no test on magnets or on bands as narrow as its electrons' and holes', whose masses depend strongly on the functional, and whose real carriers often hop as small polarons."}}, "run_times": {"this_property": ["r²SCAN single point with band energies, 7 runs (20 atoms, 108 k-points, spin-polarised): from 32 s (bands at 28 k-points) to 2.4 min (bands at 320 k-points) on 16 vCPUs (Intel Xeon), summing to 10 min.", "BoltzTraP2, band interpolation and Boltzmann transport (20 atoms, 36 bands, 606 irreducible k-points): 46 s on 4 vCPUs (AMD EPYC).", "Together these used 2.8 vCPU-hours."]}}